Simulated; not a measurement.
{"material": "amorphous SiO₂/largely crystalline HfO₂ with an oxide layer of 50% Ge and 50% Sr, at 3.6×10¹⁴ cations/cm²", "family": "thinner and thicker dipole layers between amorphous silica and largely crystalline hafnia", "design": {"dopant": "Sr", "codopant": "Ge", "share": 50, "cations": 4}, "added_cations_1e14_per_cm2": {"Ge": 1.81, "Sr": 1.81}, "method": "Learned potentials made this structure. NEP89 quenched the two films, and PET-MAD relaxed them, and then, with every mass set to 25 u, melted the middle of the stack at 5000 K, held it at 3200 K for 4.5 ps, cooled it to 1400 K in 9 ps and then to 100 K, and relaxed it. r²SCAN at 500 eV (PAW, Γ point, dipole correction) then relaxed it for up to 12 steps, towards 0.12 eV/Å. Atoms tagged 0 stayed where the potentials put them, and those tagged 2 moved as one body. The undoped stacks' and crystalline oxides' values were calculated beforehand in the DFT code, with the same PAW files. A threshold shift is the vacuum step of a blank, which is the same stack with a layer of HfO₂, less this stack's. The blank's layer has as many cations as this one. What HSE06 adds to the blank is taken from a blank with eight. No cell was tested for whether bonds still join the silica to the hafnia.", "check_against_measurements": "At this dose the method failed its check. With La, Al and Y, mean shifts from the blank were 0.165 V off, where predicting no shift gives 0.166, though the three came out in the measured order. From the stack with no layer, which wasn't the check's zero, they were 0.05 V off. The measured values were interpolated or scaled from other doses, and the other elements and quantities are unchecked at this one. No measured shift was compared for Ge. Measured with Sr alone, in other stacks: the most negative of five caps of unknown dose (Kirsch et al., Applied Physics Letters, 2008), whose shifts were 0.25 to 0.6 V in size (Sivasubramani et al., VLSI Symposium 2007).", "limits": "There is no silicon channel, gate metal or fixed charge, and the layer was put at the interface by hand. The potentials have no explicit long-range electrostatics. PET-MAD's energies favour large dipoles more than r²SCAN's do, so it probably exaggerates differences between layers. The slab's free faces can set its gap. The melt's height is fixed by an assumed volume for each oxide, which the added thickness mostly repeats.", "note": "This is one small glass. Its step scatters from glass to glass by 0.6 to 1.2 V, depending on the layer, so only the mean of many is a prediction. A state's shares are as the DFT code divides it among the atoms, and another division would give other shares.", "zero_of_the_shifts": "The blank only adds HfO₂ to HfO₂, which should shift nothing, yet its vacuum step lies 0.21 ± 0.05 V from that of the stack with no layer, for an unknown cause. So the zero of these shifts is unsure by about that much, and those from the blank were mostly more negative than the measured ones.", "threshold_shift_of_all_cells_V": {"mean": -0.44, "standard_error": 0.072, "cells": 128, "mean_from_the_stack_with_no_layer": -0.226}, "r2SCAN": {"vacuum_step_hafnia_less_silica_eV": -0.456, "slab_gap_eV": 4.208, "highest_filled_state_shares": {"O": 0.95, "Si": 0.01, "Hf": 0.02, "Sr": 0.01, "Ge": 0.02}, "lowest_empty_state_shares": {"O": 0.54, "Si": 0.06, "Hf": 0.27, "Sr": 0.08, "Ge": 0.04}, "threshold_shift_V": -0.925, "largest_force_left_eV_per_angstrom": 0.606, "dopants": {"Ge": {"effective_coordination_number": 3.91, "oxygen_bond_angstrom": 1.771, "share_of_its_oxygens_on_Si": 0.38, "share_of_its_oxygens_on_Hf": 0.5}, "Sr": {"effective_coordination_number": 4.2, "oxygen_bond_angstrom": 2.509, "share_of_its_oxygens_on_Si": 0.7, "share_of_its_oxygens_on_Hf": 0.2}}, "Si_O_Si_bridges": 44, "oxygens_on_one_Si": 8, "O_O_bonds": 0}, "structure_from_the_learned_potentials": {"cell_angstrom": [10.5, 10.5, 28.0], "elements": "O O Si O O O O O O O Si O O O Si Si O O Si Si O O Si Si O O Si O Si Si O Si Si Si Si Si O Si Si O Si O Si O O O O O Si O O O O O O Si O O O O O O O Si O O Si O O O O O Hf O O Hf O O O O O Hf Hf Hf O Hf O O O O Hf O O O Hf O O Hf Hf O O O O O O O Hf O O O Hf Hf Hf O O O O O O O O Hf O O O Hf Hf Hf O Hf O Hf O O Hf O O O O Hf Hf Hf O O O O O O Sr O Ge Sr O Ge", "tags": "0101110100101101000010010111110001110000000001010000111101111101111110002112122122111122222122111122112112122111211221212211211212222112112212211111111111", "positions_angstrom": [[8.918, 8.432, 8.485], [3.554, 0.634, 12.51], [9.775, 1.052, 7.251], [7.975, 10.157, 10.189], [10.004, 8.58, 10.872], [5.686, 0.315, 11.218], [4.837, 8.443, 8.083], [1.606, 8.512, 12.519], [6.283, 1.078, 8.699], [0.777, 1.049, 6.664], [7.462, 7.314, 12.298], [5.702, 6.305, 5.654], [10.247, 2.637, 10.708], [0.766, 0.266, 11.192], [7.134, 6.383, 6.527], [8.963, 3.793, 15.328], [3.78, 4.45, 5.4], [2.109, 9.531, 5.539], [1.842, 8.138, 6.38], [5.511, 2.351, 8.053], [0.294, 7.909, 17.009], [2.535, 3.349, 7.353], [4.111, 5.93, 6.05], [8.782, 3.278, 10.491], [6.579, 3.515, 7.83], [9.93, 9.774, 13.272], [0.493, 1.359, 10.058], [3.329, 5.889, 12.003], [0.394, 9.369, 12.007], [8.645, 8.688, 10.037], [4.159, 5.885, 7.674], [8.142, 3.76, 7.552], [2.794, 3.078, 8.922], [3.129, 1.988, 13.414], [2.292, 4.602, 11.626], [9.693, 5.13, 12.711], [8.94, 2.442, 6.952], [2.239, 0.499, 6.237], [9.228, 8.556, 6.894], [8.087, 7.658, 6.125], [5.133, 6.892, 8.517], [8.111, 5.044, 6.527], [3.501, 2.99, 6.089], [4.367, 2.756, 9.122], [4.866, 2.257, 6.579], [9.856, 2.772, 16.315], [2.849, 6.98, 5.731], [4.818, 6.701, 10.065], [3.508, 9.333, 8.412], [3.264, 0.193, 7.518], [6.653, 6.576, 8.069], [2.259, 8.384, 7.949], [7.582, 7.658, 10.706], [0.791, 5.192, 12.142], [2.613, 3.192, 12.401], [4.203, 10.057, 11.439], [0.204, 7.961, 6.437], [2.41, 4.284, 10.018], [7.56, 2.17, 10.741], [6.005, 6.536, 12.419], [4.388, 8.516, 11.995], [1.524, 2.722, 18.107], [8.663, 4.085, 9.063], [6.864, 0.784, 10.174], [3.538, 9.854, 9.962], [8.844, 6.532, 12.728], [4.604, 6.909, 11.645], [1.887, 1.827, 9.4], [0.094, 5.398, 17.093], [9.102, 10.183, 6.642], [2.8, 1.732, 5.306], [9.939, 0.973, 8.871], [10.364, 8.049, 22.267], [3.288, 7.735, 16.998], [8.72, 4.274, 11.745], [6.864, 2.801, 22.269], [1.542, 5.071, 19.15], [1.617, 4.095, 22.641], [3.364, 1.326, 20.88], [5.293, 5.266, 18.979], [10.362, 9.301, 20.683], [3.364, 2.8, 22.267], [5.144, 1.204, 17.495], [0.006, 9.279, 18.534], [8.683, 10.46, 18.888], [8.918, 6.708, 16.986], [8.614, 1.656, 22.694], [3.364, 6.577, 20.882], [6.865, 6.576, 20.881], [8.612, 9.344, 22.641], [8.614, 5.464, 21.169], [4.941, 0.03, 19.092], [10.365, 6.579, 20.878], [1.613, 1.654, 22.692], [1.72, 1.341, 16.598], [6.686, 10.293, 17.238], [1.687, 7.957, 19.126], [10.216, 3.912, 18.448], [3.364, 8.05, 22.269], [5.114, 1.654, 22.693], [1.663, 10.479, 19.03], [5.564, 4.693, 16.361], [10.364, 1.327, 20.881], [4.536, 2.557, 14.145], [0.027, 0.258, 16.976], [5.115, 6.904, 22.694], [4.958, 6.495, 17.411], [6.863, 9.3, 20.685], [10.363, 4.051, 20.687], [5.064, 8.012, 18.816], [6.936, 8.854, 18.593], [8.504, 1.07, 17.109], [6.865, 8.049, 22.268], [8.578, 5.204, 18.94], [3.231, 5.262, 17.36], [5.11, 4.095, 22.642], [8.611, 4.096, 22.643], [2.083, 1.627, 14.608], [6.864, 1.327, 20.882], [3.334, 0.154, 16.996], [8.616, 6.904, 22.694], [5.114, 0.214, 21.169], [7.397, 8.689, 13.191], [6.788, 2.276, 16.87], [3.364, 4.05, 20.684], [3.278, 3.752, 18.6], [6.926, 3.905, 18.236], [1.613, 0.214, 21.166], [5.126, 2.74, 18.788], [5.114, 5.464, 21.169], [5.113, 9.344, 22.642], [8.613, 0.215, 21.168], [6.864, 4.049, 20.686], [6.846, 7.232, 17.166], [3.319, 9.199, 18.586], [1.612, 9.345, 22.64], [8.592, 2.655, 18.573], [8.793, 7.976, 18.593], [3.364, 9.299, 20.684], [10.364, 2.8, 22.269], [1.67, 6.576, 17.728], [1.613, 5.465, 21.169], [1.613, 6.904, 22.694], [8.195, 4.765, 16.437], [8.945, 7.727, 15.266], [7.99, 3.031, 14.359], [9.92, 4.729, 14.277], [3.672, 2.687, 16.673], [1.782, 6.821, 14.087], [8.216, 0.125, 15.18], [8.692, 9.168, 14.356], [6.779, 1.384, 13.566], [3.222, 5.045, 14.705], [4.252, 3.918, 15.438]]}, "structure_after_r2SCAN": {"cell_angstrom": [10.5, 10.5, 28.0], "elements": "O O Si O O O O O O O Si O O O Si Si O O Si Si O O Si Si O O Si O Si Si O Si Si Si Si Si O Si Si O Si O Si O O O O O Si O O O O O O Si O O O O O O O Si O O Si O O O O O Hf O O Hf O O O O O Hf Hf Hf O Hf O O O O Hf O O O Hf O O Hf Hf O O O O O O O Hf O O O Hf Hf Hf O O O O O O O O Hf O O O Hf Hf Hf O Hf O Hf O O Hf O O O O Hf Hf Hf O O O O O O Sr O Ge Sr O Ge", "tags": "0101110100101101000010010111110001110000000001010000111101111101111110002112122122111122222122111122112112122111211221212211211212222112112212211111111111", "positions_angstrom": [[8.918, 8.432, 8.485], [3.501, 0.597, 12.376], [9.775, 1.052, 7.251], [7.993, 10.18, 10.186], [10.026, 8.582, 10.793], [5.69, 0.305, 11.206], [4.837, 8.443, 8.083], [1.925, 8.503, 11.988], [6.283, 1.078, 8.699], [0.777, 1.049, 6.664], [7.517, 7.324, 12.2], [5.702, 6.305, 5.654], [10.223, 2.655, 10.712], [0.727, 0.303, 11.186], [7.134, 6.383, 6.527], [9.106, 3.704, 15.058], [3.78, 4.45, 5.4], [2.109, 9.531, 5.539], [1.842, 8.138, 6.38], [5.511, 2.351, 8.053], [0.581, 7.74, 16.47], [2.535, 3.349, 7.353], [4.111, 5.93, 6.05], [8.761, 3.294, 10.49], [6.579, 3.515, 7.83], [10.432, 9.268, 13.3], [0.479, 1.396, 10.053], [3.409, 5.849, 11.986], [0.594, 9.29, 11.792], [8.643, 8.71, 10.016], [4.159, 5.885, 7.674], [8.142, 3.76, 7.552], [2.794, 3.078, 8.922], [3.067, 1.983, 13.177], [2.291, 4.646, 11.546], [9.74, 5.192, 12.579], [8.94, 2.442, 6.952], [2.239, 0.499, 6.237], [9.228, 8.556, 6.894], [8.087, 7.658, 6.125], [5.133, 6.892, 8.517], [8.111, 5.044, 6.527], [3.501, 2.99, 6.089], [4.367, 2.756, 9.122], [4.866, 2.257, 6.579], [10.021, 2.699, 16.029], [2.849, 6.98, 5.731], [4.848, 6.678, 10.057], [3.508, 9.333, 8.412], [3.264, 0.193, 7.518], [6.653, 6.576, 8.069], [2.259, 8.384, 7.949], [7.584, 7.641, 10.605], [0.804, 5.294, 11.974], [2.459, 3.148, 12.188], [4.216, 10.004, 11.405], [0.204, 7.961, 6.437], [2.426, 4.348, 9.929], [7.544, 2.187, 10.735], [6.087, 6.53, 12.39], [4.533, 8.501, 11.986], [1.782, 2.55, 17.779], [8.663, 4.085, 9.063], [6.862, 0.791, 10.178], [3.558, 9.836, 9.937], [8.928, 6.606, 12.605], [4.668, 6.887, 11.637], [1.881, 1.841, 9.404], [0.281, 5.236, 16.734], [9.102, 10.183, 6.642], [2.8, 1.732, 5.306], [9.939, 0.973, 8.871], [10.655, 7.886, 21.807], [3.551, 7.574, 16.48], [8.705, 4.374, 11.655], [7.154, 2.638, 21.81], [1.826, 4.923, 18.69], [1.907, 3.931, 22.182], [3.654, 1.163, 20.42], [5.624, 5.066, 18.447], [10.653, 9.137, 20.224], [3.654, 2.636, 21.808], [5.418, 1.091, 17.082], [0.265, 9.074, 18.06], [8.935, 10.281, 18.462], [9.12, 6.531, 16.626], [8.905, 1.492, 22.234], [3.654, 6.414, 20.422], [7.156, 6.413, 20.422], [8.903, 9.181, 22.182], [8.905, 5.3, 20.709], [5.266, -0.162, 18.632], [10.655, 6.415, 20.418], [1.903, 1.49, 22.232], [1.977, 1.113, 16.375], [6.966, 10.167, 16.764], [1.959, 7.787, 18.602], [10.516, 3.74, 18.054], [3.655, 7.887, 21.809], [5.404, 1.49, 22.233], [1.951, 10.337, 18.487], [5.508, 4.941, 15.355], [10.654, 1.164, 20.421], [4.457, 2.69, 13.748], [0.231, 0.087, 16.566], [5.405, 6.74, 22.234], [5.242, 6.338, 16.876], [7.154, 9.136, 20.225], [10.654, 3.888, 20.227], [5.303, 7.849, 18.354], [7.175, 8.72, 18.144], [8.771, 0.953, 16.734], [7.156, 7.886, 21.809], [8.858, 5.044, 18.571], [3.541, 5.101, 16.989], [5.4, 3.931, 22.182], [8.901, 3.933, 22.184], [2.124, 1.549, 14.414], [7.155, 1.164, 20.422], [3.677, -0.008, 16.536], [8.907, 6.74, 22.234], [5.404, 0.05, 20.709], [7.556, 8.768, 12.974], [7.039, 2.196, 16.49], [3.654, 3.887, 20.224], [3.568, 3.58, 18.191], [7.262, 3.701, 18.02], [1.903, 0.051, 20.706], [5.383, 2.534, 18.445], [5.404, 5.301, 20.709], [5.404, 9.181, 22.182], [8.903, 0.052, 20.709], [7.154, 3.886, 20.226], [7.106, 7.081, 16.822], [3.622, 9.007, 18.098], [1.902, 9.181, 22.18], [8.884, 2.462, 18.282], [9.077, 7.819, 18.189], [3.654, 9.135, 20.224], [10.654, 2.637, 21.81], [1.938, 6.378, 17.215], [1.904, 5.301, 20.709], [1.903, 6.74, 22.234], [8.249, 4.599, 16.173], [8.949, 7.724, 15.07], [8.27, 2.932, 13.989], [9.98, 4.804, 14.137], [3.934, 2.614, 16.295], [1.686, 7.126, 13.901], [8.522, 0.196, 14.757], [8.893, 9.139, 14.112], [6.734, 1.484, 13.511], [2.649, 4.916, 14.552], [4.065, 4.018, 15.012]]}, "run_times": ["melt and quench of 2 cells with the learned potential PET-MAD, 64 runs (154 atoms): 1,842 to 5,367 s each on 4 vCPUs (AMD EPYC, Intel Xeon).", "r²SCAN relaxation, 128 runs (154 atoms): 109 to 813 s each on 16 vCPUs (AMD EPYC, Intel Xeon).", "HSE06 single point, 4 runs (154 atoms): 447 to 645 s each on 16 vCPUs (AMD EPYC)."]}